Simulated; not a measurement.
{"formula": "CaCoGa2", "space_group": "Cmcm", "property": "electric field gradients and quadrupole couplings", "method": {"name": "r²SCAN", "program": "dft", "known_error": "In our tests on 74 crystals, none a known magnet or with a U, 83 quadrupole couplings lay typically 10% from the measured ones, but small ones can be far off, and in four salts with nearly degenerate d orbitals Fe's Mössbauer splittings were mostly 1.6 to 3 times too large."}, "notes": ["The gradients are for atoms at rest. Vzz is the tensor's principal value of largest size. A coupling is the size of eQVzz/h, for the isotope's tabulated quadrupole moment Q (Stone, IAEA, INDC(NDS)-0833, 2021).", "The gradients are those of the magnetic state, whose order, uneven filling of the orbitals or slight distortion can give a site a gradient or an asymmetry that the structure's symmetry forbids. Where it makes a site's atoms differ, the largest is given. An NQR line leaves out the hyperfine field of that order, which would split it.", "The remaining notes are on the crystal's structure and ground state.", "r²SCAN puts the magnetic metals Cr, Fe and Co too low in energy beside many of their compounds, so one that has been made can seem unstable, most of all where that element is among its competing phases."], "caution": "Some of these results are doubtful; see the notes after them.", "values": {"sites": {"Ca": {"Vzz_1e21_V_per_m2": -2.7, "asymmetry": 0.77, "isotope": "43Ca", "quadrupole_coupling_size_MHz": 2.66, "highest_NQR_line_MHz": 0.533}, "Co": {"Vzz_1e21_V_per_m2": 2.23, "asymmetry": 0.68, "isotope": "59Co", "quadrupole_coupling_size_MHz": 22.7, "highest_NQR_line_MHz": 4.62}, "Ga": {"Vzz_1e21_V_per_m2": 8.4, "asymmetry": 0.03, "Vzz_axis": "along b", "isotope": "69Ga", "quadrupole_coupling_size_MHz": 34.7, "highest_NQR_line_MHz": 17.4}}}, "structure": {"cell": {"a": 4.014, "b": 10.526, "c": 6.86}, "sites": [["Ca", "4c", 0, 0.0551, 0.25], ["Co", "4c", 0, 0.7828, 0.25], ["Ga", "8f", 0, 0.3313, 0.059]], "relaxed_in": "r²SCAN", "starting_structure": "a calculated one from the Alexandria database"}, "ground_state": {"method": "r²SCAN", "program": "dft", "energy_above_hull_meV_per_atom": 125, "magnetic_order": "antiferromagnetic"}, "notes_on_the_results": {"notes": ["Among the atoms of Ga, Vzz lies along 2 different directions.", "By Löwdin's projections, Ga's p orbital along the axis of Vzz holds 0.74 electrons, and the two across it 0.82 each on average. These counts move charge from anions to cations, so they compare only between sites with like neighbours, and to about 0.03 electron. In our tests an imbalance of under 0.2 electron followed the gradient poorly.", "At Ca and Co, a coarser mesh of k-points may change the gradient by up to a quarter, or by 0.04 × 10²¹ V/m² where it is small.", "The remaining notes are on the crystal's structure and ground state.", "DFT often gives a metal weak moments that the real one lacks, so this one's may not be real."]}, "run_times": {"this_property": ["r²SCAN single point with electric field gradients, 2 runs (8 atoms, spin-polarised): 83 s (1,344 k-points) and 2.8 min (2,880 k-points) on 16 vCPUs (AMD EPYC).", "r²SCAN single point (8 atoms, 768 k-points, spin-polarised): 78 s on 16 vCPUs (AMD EPYC).", "Together these used 88 vCPU-minutes."]}}